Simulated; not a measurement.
{"formula": "Tb2Au2In", "space_group": "P4/mbm", "property": "pair of antisites", "of": {"defect": "Au and In on each other's sites", "charge": 0}, "method": {"name": "r²SCAN supercell, relaxed in a fixed cell", "program": "our DFT code", "known_error": "It wasn't checked against measurement; in our tests larger cells changed it by up to 0.52 eV, and may change it by more where the two atoms aren't neighbours or leave their sites."}, "notes": ["Two nearby atoms of unlike elements, from among Au, In and Tb, were exchanged in a supercell of 60 atoms that repeats every 11.2 Å, and all atoms were relaxed in the fixed cell.", "The values leave out spin–orbit coupling.", "The remaining notes are on the crystal's structure and ground state.", "Tb is calculated as trivalent, with its 4f electrons held in the core, so their moment and levels are left out. Its PAW file is pslibrary's, regenerated with an added f projector that was set by agreement with VASP.", "The ground state's values with spin–orbit coupling are our DFT code's without it, plus the changes that VASP finds in r²SCAN, since our DFT code can't add it with our PAW files that hold 4f electrons in the core."], "values": {"energy_to_exchange_two_nearby_atoms_eV": 1.31}, "structure": {"cell": {"a": 7.932, "c": 3.724}, "sites": [["Tb", "4g", 0.17, 0.67, 0], ["Au", "4h", 0.3718, 0.8718, 0.5], ["In", "2b", 0, 0, 0.5]], "relaxed_in": "r²SCAN", "starting_structure": "a calculated one from the Materials Project"}, "ground_state": {"method": "r²SCAN", "program": "our DFT code", "energy_above_hull_meV_per_atom": 0, "magnetic_order_without_4f_moments": "none"}, "notes_on_the_results": {"notes": ["The cheapest pair that stays exchanged is Au–In (3.12 Å), whose exchange takes 1.31 eV.", "The mean distance to the atoms that were nearest to each site goes from 3.01 to 3.08 Å with In on Au's site (6 Tb, 2 Au and 1 In, which end at 2.85 to 3.19 Å) and from 3.36 to 3.35 Å with Au on In's site (8 Tb, 1 In and 3 Au, which end at 3.04 to 3.55 Å). Those atoms are each site's nearest before the swap, and needn't be so afterwards.", "A learned potential (PET-OMat) gave DFT its first guesses. It also pushed the atoms around this pair to look for other minima, and the lowest that it reached in that way led DFT to the same energy as another starting structure. Also relaxed: In–Tb (3.48 Å), 0.54 eV higher. That comparison is only on the relaxation's coarser k-points. Au–Tb (3.03 Å) doesn't count, since on relaxing one of the two atoms goes back to its own site. A further pair was relaxed only with that potential, which puts Au–Tb (2.93 Å) higher, though it can misrank them."]}, "run_times": {"this_property": ["The learned potential PET-OMat, relaxations of a supercell with an antisite pair (60 atoms, 4 defect positions): 40 s on 16 vCPUs (AMD EPYC).", "Our DFT code, r²SCAN relaxation in a fixed cell, 5 runs (60 atoms, 16 k-points): from 58 s (4 steps) to 5.4 min (16 steps) on 16 vCPUs (AMD EPYC), summing to 11 min.", "Our DFT code, r²SCAN single point, 2 runs (10 atoms): 9 s (96 k-points) and 25 s (750 k-points) on 4 vCPUs (AMD EPYC).", "Our DFT code, r²SCAN single point (60 atoms, 5×5×5 k-mesh): 4.8 min on 16 vCPUs (AMD EPYC).", "Together these used 4.5 vCPU-hours.", "Its runs, timed or not, include those on the perfect crystal."]}}